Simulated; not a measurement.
{"formula": "Ag2SbBS4", "space_group": "Pmn2_1", "property": "surface energy and band edges", "of": {"face": "(1 1 0)", "termination": "BS, with S at 0.20 Å beneath it as cut"}, "method": {"name": "r²SCAN on a slab, with HSE06 for the band edges that are marked so", "program": "dft", "known_error": "In our tests on ten faces, ionisation energies were on average 0.4 eV off in HSE06 and 0.8 in r²SCAN, and up to 1.1 and 1.7 too low (MgO), and seven faces' affinities 0.3 and 0.4 eV off on average, and up to 0.9 and 1.2; the surface energy is untested."}, "notes": ["The cut breaks 6.3 Ag–S (2.58 to 2.61 Å) and 3.1 B–S (1.90 Å) bonds per nm², for the two new faces together.", "The slab is bare and stoichiometric. A learned potential (PET-OMat) chose its cut and starting positions, from which r²SCAN relaxed it, with its middle held. A reconstruction may have been missed.", "The values leave out spin–orbit coupling.", "The remaining notes are on the crystal's structure and ground state.", "r²SCAN puts Cu's and Ag's filled d levels too high, so such a compound's gap is typically 0.6 to 1.1 eV too narrow, and can close."], "structure": {"cell": {"a": 8.461, "b": 6.434, "c": 6.02}, "sites": [["Ag", "4b", 0.2524, 0.1869, 0], ["Sb", "2a", 0, 0.2893, 0.4675], ["B", "2a", 0, 0.6552, 0.9903], ["S", "2a", 0, 0.371, 0.8803], ["S", "2a", 0, 0.6499, 0.3214], ["S", "4b", 0.1871, 0.8003, 0.9076]], "relaxed_in": "r²SCAN", "starting_structure": "a calculated one from the Alexandria database", "slab": {"atoms": 48, "thickness_A": 15.4, "surface_cell": {"a": 6.02, "b": 10.63, "gamma": 90.0}}}, "values": {"surface_energy_J_per_m2": 0.23, "ionisation_energy_eV": 5.65, "electron_affinity_eV": 4.3, "ionisation_energy_hse06_eV": 6.06, "electron_affinity_hse06_eV": 4.15, "gap_at_face_eV": 1.35, "tensile_surface_stress_averaged_over_directions_N_per_m": 0.0, "outer_atoms_move_out_from_slab_middle_A": {"S": 0.09, "B": -0.54}}, "ground_state": {"method": "r²SCAN", "program": "dft", "energy_above_hull_meV_per_atom": 58, "magnetic_order": "none"}, "notes_on_the_results": {"notes": ["Another cut of this face gives 0.23 J/m²."]}, "run_times": {"this_property": ["The learned potential PET-OMat, first guess at the structure, which DFT may not use (16 atoms): 16 s on 4 vCPUs (AMD EPYC).", "The learned potential PET-OMat, screening and relaxations of candidate slabs, 3 runs (at most 128 atoms): from 68 s (1 face) to 9.5 min (12 faces) on 16 vCPUs (AMD EPYC), summing to 12 min.", "r²SCAN relaxation in a fixed cell, 8 runs (cell with vacuum): from 9 s (32 atoms, 6 k-points, 6 steps) to 50 s (48 atoms, 6 k-points, 7 steps) on 16 vCPUs, summing to 4.8 min.", "r²SCAN single point, 10 runs: from 13 s (16 atoms, 48 k-points) to 49 s (32 atoms, 8 k-points, cell with vacuum) on 4 vCPUs (Intel Xeon), summing to 4.9 min.", "r²SCAN single point, 8 runs: from 20 s (48 atoms, 8 k-points, cell with vacuum) to 5.4 min (48 atoms, 81 k-points, cell with vacuum) on 16 vCPUs, summing to 9.4 min.", "r²SCAN single point with band energies, 4 runs (48 atoms, cell with vacuum): from 39 s (8 k-points, bands at 14 k-points) to 83 s (16 k-points, bands at 16 k-points) on 16 vCPUs, summing to 4.3 min.", "r²SCAN single point with band energies, 2 runs (16 atoms, bands at 1 k-point): 12 s (24 k-points) and 17 s (54 k-points) on 4 vCPUs (Intel Xeon).", "HSE06 single point with band energies (16 atoms, 54 k-points, bands at 5 k-points): 36 s on 16 vCPUs (AMD EPYC).", "HSE06 single point, 4 runs (32 atoms, 4 k-points, cell with vacuum): 28 to 96 s each on 16 vCPUs, summing to 3.8 min.", "Together these used 9.6 vCPU-hours.", "These runs were for 5 cuts of its faces together."]}}